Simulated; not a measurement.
{"formula": "Mg2C3", "space_group": "C2/m", "property": "point defect", "of": {"defect": "B on C's site", "site": ["C", "2a", 0, 0, 0]}, "method": {"name": "HSE06 supercell at one k-point, with the atoms held where r²SCAN left them after a search in PBEsol, and corrected for its size", "program": "VASP 6.6.1, with our DFT code for the band gap and the permittivities, and pydefect 0.10.1 for the correction", "known_error": "Only two deep acceptors' levels were checked, which were 0.06 and 0.13 eV deeper than measured."}, "notes": ["Only the nearest neighbours are listed, so longer bonds may be left out.", "The remaining notes are on the crystal's structure and ground state.", "The gap in r²SCAN is typically 20 to 30% too narrow, by our tests."], "caution": "Some of these results are doubtful; see the notes after them.", "values": {"host_band_gap_eV": 2.3, "stable_charges": [0, -1], "transition_levels": [{"charges": "0/-1", "above_valence_band_eV": null, "below_conduction_band_eV": null}]}, "structure": {"cell": {"a": 4.773, "b": 4.678, "c": 5.012, "beta": 104.31}, "sites": [["Mg", "4i", 0.3083, 0, 0.6984], ["C", "2a", 0, 0, 0], ["C", "4i", 0.1957, 0, 0.2386]], "relaxed_in": "r²SCAN", "starting_structure": "a calculated one from the Materials Cloud three-dimensional crystals database, as copied in the data set Massive Atomic Diversity"}, "ground_state": {"method": "r²SCAN", "program": "our DFT code", "energy_above_hull_meV_per_atom": 112, "magnetic_order": "none"}, "notes_on_the_results": {"notes": ["Charges from +1 to −1 were calculated, in a supercell of 80 atoms whose images lie 9.6 Å apart. There, at one mean-value k-point, away from Γ, VASP relaxed eight defect structures with PBEsol, and then, with r²SCAN, the best at each charge that the defect held. A relaxation stops, often at its first step in the second functional, once it is predicted to gain under 4 meV more in the first or 8 meV in the second, and that gain is counted. One that runs out of steps may have up to 50 meV left. The size correction (after Kumagai and Oba) uses a static permittivity of 13 to 20 by axis. Of two sites it is on the one that is lowest at a charge of −1, by 1.11 eV in PBEsol. Its other charges were started only there, and on another site its levels may differ.", "VASP then ran HSE06 on three of the defect's structures and on the perfect cell, with the atoms held. Those are the states that were stable in r²SCAN or might become so, and the hybrid hasn't tested any other charge. The valence-band top is the perfect cell's highest level, moved by r²SCAN's step from its k-point to the true top, and the gap of 2.3 eV is HSE06's by our DFT code.", "A carrier that is widely spread in r²SCAN isn't shown to be localised in the hybrid. In so small a cell its exchange with itself and the size correction then make its level too deep, so that isn't settled. In our tests such acceptors came out 0.15 to 0.35 eV deeper than measured.", "As the Fermi level rises through the gap, the defect's charge goes from 0 to −1. (0/−1) isn't settled, and came out 0.26 eV above the valence-band top and 2.04 eV below the conduction-band bottom. No positive state was found to be stable in the gap (though the crossing (+1/0) lies only 0.05 eV inside the valence band).", "Counting from the valence-band top, the study from r²SCAN's energies, in the same gap, has (0/−1) not settled.", "At a charge of −1, it has 2 C at 1.43 Å, where C had 2 C at 1.32 Å. At a charge of 0, with one unpaired electron and 66% of the atoms' spin on six C, it has 2 C at 1.43 Å, where C had 2 C at 1.32 Å.", "At a charge of 0 the structure wasn't relaxed in the hybrid, and may spread the hole too far in so polar a crystal, so its level may be deeper.", "The remaining notes are on the crystal's structure and ground state.", "Another structure of this formula, one from the Materials Project in space group Pnnm, lies 53 meV per atom below the crystal."]}, "run_times": {"this_property": ["Our DFT code, r²SCAN single point (5 atoms, 192 k-points): 5 s on 4 vCPUs (AMD EPYC).", "Our DFT code, HSE06 single point with band energies (5 atoms, 192 k-points, bands at 5 k-points): 20 s on 16 vCPUs (AMD EPYC).", "Our DFT code, r²SCAN single point with band energies (5 atoms, 405 k-points, bands at 4 k-points): 7 s on 4 vCPUs (AMD EPYC).", "Our DFT code, r²SCAN DFPT Γ-point phonons, permittivity and Born charges with their ground state (5 atoms, 288 k-points, further k-points of its own for the field's response): 14 s on 16 vCPUs (AMD EPYC).", "pydefect, finite-size charge corrections, 21 runs: 2 to 7 s each on 4 vCPUs, summing to 72 s.", "Its runs, timed or not, include those on the perfect crystal, and the semilocal search for the defect's structures."]}}